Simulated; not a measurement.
{"formula": "Co2NiAl3", "space_group": "P4/mmm", "property": "altermagnetism and spin splitting", "method": {"name": "r²SCAN", "program": "dft", "known_error": "Its classing of a given order agreed with a second analysis for all 137 antiferromagnets in our tests, so it is as sure as the calculated order and structure."}, "notes": ["The remaining notes are on the crystal's structure and ground state.", "r²SCAN puts the magnetic metals Cr, Fe and Co too low in energy beside many of their compounds, so one that has been made can seem unstable, most of all where that element is among its competing phases.", "r²SCAN can give a metal moments that are too large, or that the real one lacks, and can choose the wrong order."], "caution": "The crystal's structure or ground state is in some doubt; see the notes after the results.", "structure": {"cell": {"a": 2.853, "c": 8.516}, "sites": [["Co", "2g", 0, 0, 0.3322], ["Ni", "1a", 0, 0, 0], ["Al", "1d", 0.5, 0.5, 0.5], ["Al", "2h", 0.5, 0.5, 0.1695]], "relaxed_in": "r²SCAN", "starting_structure": "a calculated one from the Alexandria database"}, "values": {"is_altermagnet": false, "largest_spin_moment_within_a_sphere_μB": 0.76}, "ground_state": {"method": "r²SCAN", "program": "dft", "energy_above_hull_meV_per_atom": 5, "magnetic_order": "antiferromagnetic"}, "notes_on_the_results": {"notes": ["In the calculated order, spins are opposed in 2/5 of the Co–Co pairs at 2.85 Å and in 3/4 at 4.04 Å. The real crystal's pattern can be another.", "It isn't an altermagnet, since a translation takes one spin's atoms to the other's, which makes the two spins' bands the same at every k-point. None of the orders that were searched is one.", "The remaining notes are on the crystal's structure and ground state.", "In its magnetic order, a distortion strains the crystal by up to 1.3%, which is averaged out in the structure that is given."]}}